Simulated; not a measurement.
{"formula": "C17H11N3O3", "space_group": "P2_1", "property": "spin–orbit splittings at the band edges", "method": {"name": "r²SCAN with spin–orbit coupling", "program": "dft", "known_error": "In our tests on 11 semiconductors with no atom heavier than tellurium, r²SCAN's split-off energies were typically 5% under the measured ones (in Carrier and Wei, arXiv:cond-mat/0403409), while its gaps are usually too narrow, and its spin splittings have had only one test against measurement (Sakano et al., arXiv:1205.3005)."}, "notes": ["The bands, and so the gap, were made self-consistent with spin–orbit coupling, with no atom moved.", "Coordinates of k are in the reciprocal axes of the conventional cell."], "caution": "The crystal's structure or ground state is in some doubt; see the notes after the results.", "structure": {"cell": {"a": 3.814, "b": 14.672, "c": 11.284, "beta": 95.02}, "sites": [["C", "2a", -0.0058, 0, 0.3965], ["C", "2a", 0.0397, 0.3152, 0.0945], ["C", "2a", 0.0511, 0.496, 0.482], ["C", "2a", 0.0564, 0.0666, 0.5945], ["C", "2a", 0.1474, 0.0755, 0.3504], ["C", "2a", 0.1741, 0.4063, 0.0665], ["C", "2a", 0.1786, 0.4887, 0.1295], ["C", "2a", 0.2186, 0.1453, 0.549], ["C", "2a", 0.2575, 0.307, 0.9069], ["C", "2a", 0.2676, 0.1479, 0.4252], ["C", "2a", 0.2938, 0.4023, 0.9544], ["C", "2a", 0.3057, 0.5661, 0.0746], ["C", "2a", 0.4195, 0.4786, 0.9], ["C", "2a", 0.4215, 0.5612, 0.9613], ["C", "2a", 0.4474, 0.7923, 0.543], ["C", "2a", 0.4407, 0.2236, 0.3808], ["C", "2a", 0.4825, 0.2854, 0.5768], ["H", "2a", 0.0929, 0.4437, 0.6611], ["H", "2a", 0.1347, 0.2552, 0.749], ["H", "2a", 0.1789, 0.4381, 0.4449], ["H", "2a", 0.1745, 0.0816, 0.2558], ["H", "2a", 0.317, 0.6295, 0.1238], ["H", "2a", 0.3096, 0.8507, 0.5747], ["H", "2a", 0.4377, 0.8397, 0.361], ["H", "2a", 0.5111, 0.2741, 0.8984], ["H", "2a", 0.5163, 0.4738, 0.8128], ["H", "2a", 0.5184, 0.6227, 0.922], ["H", "2a", 0.4883, 0.2265, 0.2878], ["O", "2a", 0.0435, 0.3022, 0.8026], ["O", "2a", 0.1054, 0.7884, 0.8214], ["O", "2a", 0.0971, 0.2584, 0.0024], ["N", "2a", 0.0008, 0.566, 0.2844], ["N", "2a", 0.0801, 0.4886, 0.2461], ["N", "2a", 0.3227, 0.2153, 0.6224]], "relaxed_in": "r²SCAN+rVV10", "starting_structure": "a measured one from the Crystallography Open Database"}, "values": {"r²SCAN_gap_without_the_coupling_eV": 1.77, "r²SCAN_gap_with_the_coupling_eV": 1.77, "valence_top_at": "Γ", "conduction_bottom_at": "zone-boundary point k = (0.5, 0.5, 0)", "valence_spin_splitting_meV": 0, "valence_spin_splitting_coefficient_α_eV_Å": "under 0.05", "conduction_spin_splitting_meV": 0}, "ground_state": {"method": "r²SCAN+rVV10", "program": "dft", "energy_above_hull_meV_per_atom": 279, "magnetic_order": "none"}, "notes_on_the_results": {"notes": ["Without the coupling, neither edge is a threefold level that lies clear of the other bands, so no split-off energy is given.", "Spins at the valence edge: the band's two branches lie within 1 meV of each other. Near Γ they have no splitting that is linear in k, or one with a coefficient under 0.05 eV Å.", "Spins at the conduction edge: the band's two branches lie within 1 meV of each other. At the zone-boundary point k = (0.5, 0.5, 0) the level is fourfold, or nearly, so no one linear coefficient describes it.", "The remaining notes are on the crystal's structure and ground state.", "Its volume ends 6% smaller than in the measured structure from which it began. The calculation leaves out thermal and zero-point expansion.", "In our tests on crystals of molecules, so narrow a gap in r²SCAN+rVV10 was typically 25 to 40% narrower than HSE06's, which may itself be too narrow."]}, "run_times": {"this_property": ["r²SCAN single point, 2 runs (68 atoms): 17 s (16 k-points) and 42 s (64 k-points) on 16 vCPUs.", "r²SCAN single point with band energies, 2 runs (68 atoms, 16 k-points): 14 s (bands at 15 k-points) and 36 s (bands at 54 k-points) on 16 vCPUs (AMD EPYC).", "r²SCAN+SOC single point with band energies (68 atoms, 16 k-points, with a search for the band edges over many further k-points): 2.7 min on 16 vCPUs (AMD EPYC).", "Together these used 73 vCPU-minutes."]}}